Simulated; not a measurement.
{"formula": "RbSH", "space_group": "R3m", "property": "band gap", "method": {"name": "HSE06, without phonons or spin–orbit coupling, but for the values that name the coupling", "program": "dft", "known_error": "In our tests on crystals other than halides to which it gave 4 to 6 eV, HSE06 missed 14 measured band gaps by 0.4 eV on average, nearly always too narrow, and 28 edges of absorption by as much, either way."}, "structure": {"cell": {"a": 5.181, "c": 9.881}, "sites": [["Rb", "3a", 0, 0, 0], ["H", "3a", 0, 0, 0.3657], ["S", "3a", 0, 0, 0.5019]], "relaxed_in": "r²SCAN+rVV10", "starting_structure": "a calculated one from the Alexandria database"}, "values": {"band_gap_eV": 4.3, "gap_type": "direct", "valence_top_at": "Γ", "conduction_bottom_at": "Γ", "least_direct_gap_eV": 4.3, "band_gap_with_spin_orbit_eV": 4.26}, "ground_state": {"method": "r²SCAN+rVV10", "program": "dft", "energy_above_hull_meV_per_atom": 16, "band_gap_eV": 3.64, "magnetic_order": "none"}, "notes_on_the_results": {"notes": ["The gap with spin–orbit coupling is HSE06's, less the 0.04 eV that the coupling takes from the gap in r²SCAN on this structure.", "The remaining notes are on the crystal's structure and ground state.", "The crystal lies 16 meV per atom above another structure of this formula, one built by analogy with a form of CsHS, in space group I4/m."]}, "run_times": {"this_property": ["HSE06 single point with band energies (3 atoms, 80 k-points, bands at 2 k-points): 8 s on 16 vCPUs (Intel Xeon).", "r²SCAN single point, 2 runs (3 atoms): 4 s (5×5×5 k-mesh) and 7 s (676 k-points) on 4 vCPUs (Intel Xeon).", "r²SCAN single point with band energies, 2 runs (3 atoms, 5×5×5 k-mesh): 6 s (bands at 3 k-points) and 7 s (bands at 101 k-points) on 4 vCPUs (Intel Xeon).", "r²SCAN+SOC single point with band energies (3 atoms, 5×5×5 k-mesh, with a search for the band edges over many further k-points): 8 s on 4 vCPUs (Intel Xeon).", "Together these used 4.3 vCPU-minutes.", "Of these, the runs added for a study of the band edges with spin–orbit coupling (methods run: r²SCAN, r²SCAN+SOC) used 2.1 vCPU-minutes.", "A calculation may also rest on runs that weren't added for it."]}}